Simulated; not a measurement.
{"formula": "CdGeAsP", "space_group": "Cc", "property": "point defect", "of": {"defect": "Tm on Cd's site"}, "method": {"name": "HSE06 supercell at one k-point, with the atoms held where r²SCAN left them after a search in PBEsol, and corrected for its size, with the 4f electrons of Tm held in the core, as many as Tm³⁺ has", "program": "VASP 6.6.1, with our DFT code for the band gap and the permittivities, and pydefect 0.10.1 for the correction", "known_error": "This sort of defect wasn't checked systematically, but donors' levels deeper than 0.1 eV were 0.3 eV from measured ones on average, and anion vacancies' 0.5 eV; any level at which the 4f shell of Tm gains or loses an electron is missing, and so is any charge that needs one."}, "notes": ["Charges from +1 to −1 were calculated, in a supercell of 48 atoms whose images lie 10.8 Å apart. There, at one mean-value k-point, away from Γ, VASP relaxed nine defect structures with PBEsol, and then, with r²SCAN, the best at each charge that the defect held. A relaxation stops, often at its first step in the second functional, once it is predicted to gain under 4 meV more in the first or 8 meV in the second, and that gain is counted. One that runs out of steps may have up to 50 meV left. The size correction (after Kumagai and Oba) uses a static permittivity of 14.8 to 14.9 by axis.", "Only the nearest neighbours are listed, so longer bonds may be left out.", "A shallow level's depth isn't the hybrid's own, since the model takes its mass and permittivity from the study in r²SCAN."], "caution": "Some of these results are doubtful; see the notes after them.", "values": {"host_band_gap_eV": 1.03, "stable_charges": [1, 0], "further_charges_may_be_stable": true, "transition_levels": [{"charges": "+1/0", "above_valence_band_eV": 1.03, "below_conduction_band_eV": 0.0, "kind": "shallow donor"}]}, "structure": {"cell": {"a": 8.302, "b": 8.304, "c": 6.871, "beta": 126.49}, "sites": [["Cd", "4a", 0, 0.1343, 0], ["Ge", "4a", 0.0128, 0.3795, 0.5005], ["As", "4a", 0.1481, 0.1378, 0.7493], ["P", "4a", 0.1182, 0.3931, 0.2513]], "relaxed_in": "r²SCAN", "starting_structure": "a calculated one from the Open Quantum Materials Database"}, "ground_state": {"method": "r²SCAN", "program": "our DFT code", "energy_above_hull_meV_per_atom": 3, "magnetic_order": "none"}, "notes_on_the_results": {"notes": ["VASP then ran HSE06 on two of the defect's structures and on the perfect cell, with the atoms held. Those are the states that were stable in r²SCAN or might become so, and the hybrid hasn't tested any other charge. The valence-band top is the perfect cell's highest level, moved by r²SCAN's step from its k-point to the true top, and the gap of 1.0 eV is HSE06's by our DFT code.", "As the Fermi level rises through the gap, the defect's charge goes from +1 to 0. (+1/0) is shallow: no deeper state of its electron was found, and a hydrogen-like model with a calculated band mass of 0.083 free-electron masses binds it by under 0.01 eV. No negative state was found to be stable in the gap.", "Counting from the valence-band top, the study from r²SCAN's energies, in the same gap, has (+1/0) shallow, under 0.01 eV from the conduction-band bottom by a hydrogen-like model.", "At a charge of +1, it has 2 P at 2.66 Å and 2 As at 2.72 Å, where Cd had 2 P at 2.56 Å and 2 As at 2.65 Å.", "The 4f electrons of Tm are held in the core, so any band edge, level or trapping that they would bring is left out. At a charge of −1 the extra electrons spread widely from each of the search's usual starting structures that settled in PBEsol, whose conduction band lies too low. So four distorted starting structures were relaxed again at a k-point where that band lies 0.54 eV higher. None gave a settled structure with those electrons localised in the gap. A DX centre isn't ruled out.", "The remaining notes are on the crystal's structure and ground state.", "At its size, the gap in r²SCAN is typically 20 to 40% too narrow, by our tests, and can be under half the real one."]}, "run_times": {"this_property": ["Our DFT code, r²SCAN single point (8 atoms, 60 k-points): 8 s on 4 vCPUs (AMD EPYC).", "Our DFT code, HSE06 single point with band energies (8 atoms, 75 k-points, bands at 3 k-points): 78 s on 16 vCPUs (AMD EPYC).", "Our DFT code, r²SCAN single point with band energies (8 atoms, 5×5×5 k-mesh, bands at 4 k-points): 14 s on 4 vCPUs (AMD EPYC).", "Our DFT code, r²SCAN DFPT Γ-point phonons, permittivity and Born charges with their ground state (8 atoms, 200 k-points, further k-points of its own for the field's response): 4.7 min on 16 vCPUs (AMD EPYC).", "pydefect, finite-size charge corrections, 10 runs: 2 to 3 s each on 4 vCPUs, summing to 25 s.", "Its runs, timed or not, include those on the perfect crystal, and the semilocal search for the defect's structures."]}}